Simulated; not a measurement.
{"formula": "LiH3As2O7", "space_group": "C2/m", "property": "band gap under pressure", "method": {"name": "r²SCAN, from cells of slightly less and more volume with the shape and atoms relaxed, at 0 K", "program": "dft", "known_error": "In our tests of r²SCAN on nine mostly stiff crystals without moments, the gap's dE/d ln V was on average 1.0 eV from the measured one and its dE/dP 7 meV per GPa, though a soft crystal's error per GPa can be many times that."}, "notes": ["The remaining notes are on the crystal's structure and ground state.", "The gap in r²SCAN is typically 20 to 30% too narrow, by our tests."], "structure": {"cell": {"a": 11.465, "b": 9.175, "c": 5.62, "beta": 115.52}, "sites": [["Li", "4g", 0, 0.1512, 0], ["H", "4i", 0.3121, 0, 0.6743], ["H", "8j", 0.1309, 0.1522, 0.5058], ["As", "4h", 0, 0.3472, 0.5], ["As", "4i", 0.2707, 0, 0.0443], ["O", "4i", 0.1336, 0, 0.0674], ["O", "4i", 0.2325, 0, 0.7106], ["O", "4i", 0.4233, 0, 0.5902], ["O", "8j", 0.0747, 0.2197, 0.3709], ["O", "8j", 0.1368, 0.346, 0.8389]], "relaxed_in": "r²SCAN", "starting_structure": "a measured one from the Crystallography Open Database"}, "values": {"gap_slope_with_pressure_meV_per_GPa": 65.6, "gap_slope_with_log_volume_eV": -2.76, "least_direct_gap_slope_with_log_volume_eV": -4.05, "hydrostatic_bulk_modulus_GPa": 42.1}, "ground_state": {"method": "r²SCAN", "program": "dft", "energy_above_hull_meV_per_atom": 0, "band_gap_eV": 4.43, "magnetic_order": "none"}, "notes_on_the_results": {"notes": ["With 2% less and more volume (steps of 0.02 in ln V), and the shape and atoms relaxed, the pressure changes by +0.91 and −0.77 GPa, which is a bulk modulus of 42.1 GPa. Each 1% of volume changes a by 0.31%, b by 0.46% and c by 0.26%, and the angles too.", "The r²SCAN gap changes by +52 meV when squeezed and by −58 meV when stretched, so dE/d ln V is −2.76 eV and dE/dP is 65.6 meV per GPa.", "The least direct gap changes by +85 meV when squeezed and by −77 meV when stretched, so its dE/d ln V is −4.05 eV and its dE/dP is 96.2 meV per GPa."]}, "run_times": {"this_property": ["r²SCAN relaxation in a fixed cell, 7 runs (26 atoms, 147 k-points): from 17 s (3 steps) to 39 s (7 steps) on 16 vCPUs (AMD EPYC), summing to 3.2 min.", "r²SCAN single point with band energies, 3 runs (26 atoms, bands at 62 k-points): from 9 s (36 k-points) to 12 s (32 k-points) on 16 vCPUs (AMD EPYC), summing to 31 s.", "Together these used 60 vCPU-minutes."]}}